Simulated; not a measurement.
{"formula": "Cd4P2I3", "space_group": "Pbca", "property": "the band gap in LAK, TASK, mTASK or HLE17, semilocal stand-ins for a hybrid", "method": {"name": "a meta-GGA made for gaps, starting from the crystal as relaxed in r²SCAN+rVV10", "program": "VASP 6.6.1", "settings": {"functional": "mTASK"}, "run_in": "mTASK", "in_general": "Each meta-GGA is self-consistent on the ground state's structure and magnetic order, without spin–orbit coupling. Against measured gaps, our mean signed errors for s–p semiconductors and for insulators over 4.5 eV were: TASK +0.1 and −0.5 eV, mTASK +0.4 and +0.5, LAK −0.2 and −2.4, HLE17 −0.3 and −1.7, and r²SCAN −0.6 and −2.5. All were low for oxides with empty d shells, and TASK averaged −0.7 in oxides and fluorides. VASP gives the levels, and our own scripts find the band edges. Any check in GPAW calls Libxc through a wrapper of our own for LAK and HLE17, and makes some of its PAW files afresh."}, "values": {"band_gap_in_mTASK_in_eV": 2.9, "excess_of_the_least_direct_gap_over_the_band_gap_in_mTASK_in_eV": 0}, "structure": {"cell": {"a": 12.62, "b": 12.927, "c": 12.706}, "sites": [["Cd", "8c", 0.0418, 0.2142, 0.0709], ["Cd", "8c", 0.0879, 0.0614, 0.791], ["Cd", "8c", 0.0941, 0.516, 0.9288], ["Cd", "8c", 0.203, 0.5908, 0.5759], ["P", "8c", 0.0531, 0.5467, 0.4515], ["P", "8c", 0.0957, 0.1026, 0.5971], ["I", "8c", 0.0628, 0.7468, 0.6756], ["I", "8c", 0.1842, 0.0765, 0.2457], ["I", "8c", 0.2472, 0.6808, 0.9288]], "relaxed_in": "r²SCAN+rVV10", "starting_structure": "a measured one from the Crystallography Open Database"}, "notes_on_the_results": {"notes": ["Band gap in mTASK, by VASP, on the structure that r²SCAN+rVV10 gave: 2.90 eV, direct, at Γ.", "Band gap in r²SCAN+rVV10 itself, by our DFT code in the ground state: 1.98 eV, direct, at Γ."]}, "run_times": {"this_calculation": ["VASP, mTASK ground state and band-edge search (72 atoms, 4 k-points): 4.1 h on 60 vCPUs (Intel Xeon)."]}}